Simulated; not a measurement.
{"formula": "TcCl4", "space_group": "Pbca", "property": "lattice thermal conductivity", "of": {"temperature_K": 600}, "method": {"name": "the phonons' Boltzmann equation with three-phonon, four-phonon and isotope scattering but none by spins, and wave-like tunnelling between branches, on forces from r²SCAN+rVV10", "program": "The DFT code, phono3py 4.13 and FourPhonon 1.3, with our own scripts for the force constants", "known_error": "Our test against measurement left out runs that failed such a check."}, "notes": ["An element's sites are numbered in the order in which the structure lists them.", "Tc is taken as one isotope, and the defects that radioactive decay leaves in a real crystal, which lower its conductivity, are left out.", "Wavevectors q are in the reciprocal axes of the conventional cell.", "The remaining notes are on the crystal's structure and ground state.", "Without a U, the gap in r²SCAN+rVV10 of a compound with moments on an open d shell can be several times too narrow.", "r²SCAN+rVV10 can choose the wrong magnetic order, or give one to a crystal that really has none."], "caution": "Some of these results are doubtful; see the notes after them.", "values": {"conductivity_W_per_m_K": null}, "structure": {"cell": {"a": 6.022, "b": 11.542, "c": 13.978}, "sites": [["Tc", "8c", 0.0962, 0.1284, 0.1782], ["Cl", "8c", 0.0544, 0.7482, 0.4303], ["Cl", "8c", 0.0778, 0.7444, 0.1917], ["Cl", "8c", 0.2294, 0.5122, 0.3084], ["Cl", "8c", 0.2468, 0.0088, 0.0695]], "relaxed_in": "r²SCAN+rVV10", "starting_structure": "a measured one from the Crystallography Open Database"}, "ground_state": {"method": "r²SCAN+rVV10", "program": "dft", "energy_above_hull_meV_per_atom": 0, "magnetic_order": "antiferromagnetic"}, "notes_on_the_results": {"notes": ["The conductivity isn't settled, since much of the heat would pass by tunnelling between modes, which this method overestimates in a crystal of weakly bound layers, chains or molecules.", "The solution itself came to 0.52 W/(m K), as a mean over directions. That and the figures below may be far off, and count as no values. The force constants were fitted to the forces in 18 randomly displaced supercells, with Born charges found by perturbation theory with PBEsol+U, on the crystal as relaxed in that, with a U of 3.5 eV on Tc.", "By direction, the solution came to 0.90 W/(m K) along a, 0.34 along b and 0.30 along c. The lowest isn't settled, since much of it is tunnelling between modes, which this method overestimates across weakly bound layers or chains. The middle principal value, 0.34, may be too high, since 33% of it is tunnelling between modes, which this method overestimates across weakly bound chains or molecules.", "The forces are those of the antiferromagnetic state that was calculated, at 0 K. Its spins then have less symmetry than the crystal, so the fit averages the force constants over their domains, and misses the harmonic forces by 1.2%. Heat that the spins carry is left out, and so is their scattering of phonons. That scattering would lower the lattice's part, above all where the spins are disordered. In our test at 300 K, MnF₂, MnO and MnTe, and NiO and Fe₂O₃ with a U, came out at 0.7 to 1.4 times their measured conductivities, but Cr₂O₃ at 3.4 times.", "The heat capacity is 1.66 MJ/(m³ K). In displacements as large as classical thermal motion's, the cubic forces are 23% of the harmonic ones. The strongest bonds set that figure, which says little of a loosely held atom. Over all the modes, most of which carry little heat, the phonons' widths are on average 4.8% of their frequencies, and would be 2.4% without four-phonon scattering. Four-phonon collisions make 30% of the scattering of those that carry the heat.", "Half of the heat is carried by phonons below 34 cm⁻¹, and nine tenths below 137, in a spectrum that reaches 406 and whose widest gap runs from 182 to 230. Half is carried by free paths of over 5.2 nm, in modes that hold 1.4% of the heat capacity. Half is carried by phonons that are faster than 1.5 km/s, and half by those that live longer than 3.5 ps. These medians follow whichever modes still carry the heat, so more scattering can raise them.", "By frequency, in steps of 20 cm⁻¹ from zero, the shares of the heat are 18, 42, 22, 2, 3, 2, 2, 3 and 1%, with 4% above 180. By branch, counted from the lowest at each wavevector, the first 6 carry 16, 15, 10, 12, 8 and 4%, and the other 114 together 35%.", "These are the 8 modes with the largest shares of the heat on this mesh of 105 wavevectors, each with its number of equivalent wavevectors, its frequency, speed and lifetime, and their joint share: branch 4 at q = (1/7, 0, 0), ×2, 30 cm⁻¹, 3.6 km/s, 9.5 ps, 5.6%; branch 5 at q = (1/7, 1/5, 0), ×4, 33 cm⁻¹, 3.3 km/s, 5.1 ps, 4.0%; branch 3 at q = (0, 1/5, 0), ×2, 16 cm⁻¹, 2.7 km/s, 10 ps, 2.1%; branch 4 at q = (0, 0, 1/3), ×2, 22 cm⁻¹, 2.5 km/s, 6.8 ps, 2.0%; branch 2 at q = (0, 0, 1/3), ×2, 16 cm⁻¹, 1.9 km/s, 11 ps, 2.0%; branch 1 at q = (1/7, 1/5, 0), ×4, 19 cm⁻¹, 1.9 km/s, 7.4 ps, 2.0%; branch 2 at q = (1/7, 1/5, 0), ×4, 19 cm⁻¹, 1.9 km/s, 7.4 ps, 2.0%; branch 2 at q = (1/7, 0, 0), ×2, 17 cm⁻¹, 2.1 km/s, 9.5 ps, 1.9%. The modes nearest Γ also stand for the longer waves that the mesh misses, so their shares, and those of the lowest frequencies, depend on the mesh. The four-phonon rates are sampled at random, so the lifetime and share of a mode that is scattered mostly that way can be far off.", "It would be 39% higher without four-phonon scattering, 2% higher with one isotope of each element, and 1% lower by relaxation times, which treat every collision as resisting the flow. Tunnelling between modes gives 28% of it, or 0.15 W/(m K), which is left out of the shares of the heat above. Our own correction for the longest sound waves, which phono3py's mesh samples poorly, gives 10% of the conductivity. In grains of 100 nm, whose walls scatter every phonon, it is 0.48 W/(m K), or 92% as much. That includes 0.15 W/(m K) of tunnelling, which was calculated again with the walls' scattering added to the modes' widths. Of the heat in those grains, tunnelling aside, half is carried below 36 cm⁻¹ and nine tenths below 138, and the lowest three branches carry 40%. Tunnelling isn't calculated again for the mean values without four-phonon scattering and with one isotope of each element, but is held at 0.15 W/(m K).", "By the fitted force constants, the lowest optical mode at Γ is 23 cm⁻¹, moving the atoms mostly along b, with 58% of its kinetic energy on Cl (16% on Cl3 and 16% on Cl2) and 42% on Tc; and the lowest mode of the waves that double the cell, at q = (0, 0, 1/2), is 14 cm⁻¹, moving the atoms mostly along b, with 61% of its kinetic energy on Cl (16% on Cl1 and 16% on Cl4) and 39% on Tc. Under 40 cm⁻¹ the fit can be off by tens of cm⁻¹, and can hide a weak instability. A mode can be low because its atoms are heavy, so these shares needn't show which atom is held most loosely.", "At 600 K its phonons are strongly damped. Heat then also shifts their frequencies, which is left out, and can change the value by a third or more.", "A separate calculation of its harmonic spectrum, by frozen waves, found no imaginary mode at its own wavevectors."]}, "run_times": {"this_property": ["Drawing of randomly displaced supercells: 7 s on 4 vCPUs (AMD EPYC).", "r²SCAN+rVV10 single point, 16 runs (spin-polarised): from 71 s (240 atoms, 1 k-point) to 8.6 min (400 atoms, 1 k-point) on 16 vCPUs, summing to 55 min.", "r²SCAN+rVV10 single point, 6 runs (spin-polarised): from 2.6 min to 14 min (both of those: 240 atoms, 2×2×2 k-mesh) on 32 vCPUs, summing to 43 min.", "PBEsol+U single point (80 atoms, 6 k-points, spin-polarised): 35 s on 16 vCPUs (AMD EPYC).", "PBEsol+U relaxation, 2 runs (80 atoms, spin-polarised): 93 s (3×3×3 k-mesh, 2 steps) and 2.7 min (6 k-points, 10 steps) on 16 vCPUs.", "PBEsol+U single point with band energies, 2 runs (80 atoms, 3×3×3 k-mesh, spin-polarised): 6.1 min (bands at 32 k-points) and 6.6 min (bands at 18 k-points) on 16 vCPUs (Intel Xeon).", "PBEsol+U DFPT permittivity and Born charges with their ground state (80 atoms, 12 k-points, further k-points of its own for the field's response, spin-polarised): 6.1 min on 16 vCPUs (AMD EPYC).", "phono3py and FourPhonon, phonon Boltzmann transport with three-phonon scattering and randomly sampled four-phonon processes, after a fit of force constants to given forces (40 atoms, 105 three-phonon q-points): 7.1 min on 16 vCPUs (Intel Xeon).", "Together these used 46 vCPU-hours."]}}